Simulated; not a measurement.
{"formula": "Mg3Hg2Se5", "space_group": "I-4m2", "property": "dielectric response", "method": {"name": "r²SCAN perturbation theory for the field, and r²SCAN+rVV10 finite displacements for the vibrations, at 0 K", "program": "dft", "known_error": "In our tests against measurements, in r²SCAN, electronic permittivities of main-group and closed-shell compounds were typically 4% too high (65 crystals), and static ones under 20 were 4% off (85, mostly measured at room temperature)."}, "notes": ["In our tests on crystals that have gaps under 1.5 eV and no Pb or Bi, the electronic permittivity was up to 40% off.", "The indices and the reflectance, at normal incidence, hold well below the gap and above the vibrations, and the polarisability is by Clausius and Mossotti's relation. A single permittivity is a mean over directions, and the single index and the reflectance follow from the mean electronic permittivity. The principal indices are listed lowest first, and the birefringence is their spread.", "Tensors have x along a and y in the plane of a and b, and a Born tensor is that of the atom at its site's listed position, with a row for each direction of the field. An element's sites are numbered in the structure's order.", "The listed frequencies are harmonic, at Γ and transverse, with each degenerate set given once. Stability away from Γ wasn't calculated.", "The static permittivity is for a cell that keeps its shape, so it leaves out any part from a piezoelectric strain.", "The values leave out spin–orbit coupling.", "The remaining notes are on the crystal's structure and ground state.", "Without spin–orbit coupling, a narrow gap in r²SCAN+rVV10 of a compound of Sb, Te, Hg or Tl can be too wide as well as too narrow."], "caution": "Some of these results are doubtful; see the notes after them.", "values": {"static_permittivity": 11.5, "electronic_permittivity": 6.31, "ionic_permittivity": 5.22, "refractive_index": 2.51, "principal_refractive_indices": [2.396, 2.567, 2.567], "birefringence": 0.171, "reflectance_below_the_gap": 0.185, "electronic_polarisability_Å3_per_formula_unit": 41.5, "static_permittivity_tensor": [[12.7, 0, 0], [0, 12.7, 0], [0, 0, 9.28]], "electronic_permittivity_tensor": [[6.59, 0, 0], [0, 6.59, 0], [0, 0, 5.74]], "born_charges_e": [{"site": "Mg1", "mean": 2.1, "tensor": [[1.91, 0, 0], [0, 1.91, 0], [0, 0, 2.47]]}, {"site": "Mg2", "mean": 1.97, "tensor": [[1.97, 0, 0], [0, 1.71, 0], [0, 0, 2.22]]}, {"site": "Hg", "mean": 2.56, "tensor": [[2.81, 0, 0], [0, 2.93, 0], [0, 0, 1.95]]}, {"site": "Se1", "mean": -2.32, "tensor": [[-2.63, 0, 0], [0, -2.63, 0], [0, 0, -1.71]]}, {"site": "Se2", "mean": -2.14, "tensor": [[-2.02, 0, 0], [0, -1.99, 0], [0, 0, -2.41]]}, {"site": "Se3", "mean": -2.27, "tensor": [[-2.69, 0, 0], [0, -2.01, 0], [0, 0, -2.13]]}], "infrared_active_frequencies_cm-1": [13, 31, 57, 73, 77, 139, 154, 160, 170, 268, 271, 284, 287, 314], "permittivity_that_each_adds": [0.08, 1.41, 0.01, 0.11, 0.09, 1.53, 0.34, 0.0, 0.15, 0.01, 0.51, 0.57, 0.39, 0.01], "other_optical_frequencies_cm-1": [72, 125, 171, 320], "highest_polar_longitudinal_frequency_cm-1": 329}, "structure": {"cell": {"a": 4.264, "c": 29.909}, "sites": [["Mg", "2a", 0, 0, 0], ["Mg", "4e", 0, 0, 0.4035], ["Hg", "4e", 0, 0, 0.1972], ["Se", "2c", 0, 0.5, 0.25], ["Se", "4f", 0, 0.5, 0.0483], ["Se", "4f", 0, 0.5, 0.6441]], "relaxed_in": "r²SCAN+rVV10", "starting_structure": "a calculated one, made by putting other elements into a structure from the Materials Project or the Crystallography Open Database and relaxing it with the learned potential PET-OMat"}, "ground_state": {"method": "r²SCAN+rVV10", "program": "dft", "energy_above_hull_meV_per_atom": 32, "magnetic_order": "none"}, "notes_on_the_results": {"notes": ["The least direct gap is only 0.98 eV in r²SCAN, whose gaps are usually too narrow, so the electronic permittivity and the figures that follow from it may be too large. In our tests r²SCAN's ε∞ was 7% above measurement in GaAs, but 29% in Cu₂O, whose band edge has d states.", "Of the 5.22 that the ions add to the mean permittivity, 1.53 comes from the vibration at 139 cm⁻¹ (kinetic energy 80% Se and 19% Hg), 1.41 from that at 31 cm⁻¹ (50% Se, 35% Hg and 15% Mg) and 0.57 from that at 284 cm⁻¹ (80% Mg and 19% Se). The polar vibrations' mean frequency, weighted by what each adds and taken over inverse squares, is 56 cm⁻¹. That leaves out those under 31 cm⁻¹, which together add only 0.08.", "The lowest optical vibration's kinetic energy is 84% Hg and 15% Se, and the highest one's 84% Mg and 16% Se.", "The lowest frequency is too near zero to tell whether the crystal would distort, since for such a vibration a real one under 20 cm⁻¹ can't be told from an imaginary one."]}, "run_times": {"this_property": ["r²SCAN+rVV10 finite-difference Γ-point phonons with their ground state (10 atoms, 100 k-points): 1.8 min on 16 vCPUs (AMD EPYC).", "r²SCAN DFPT permittivity and Born charges with their ground state (10 atoms, 100 k-points, 675-point k-mesh for the density and further k-points of its own for the field's response): 2.1 min on 16 vCPUs (AMD EPYC).", "Together these used 62 vCPU-minutes."]}}